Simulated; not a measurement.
{"material": "amorphous SiO₂/largely crystalline HfO₂ with an oxide layer of 50% Al and 50% Hg", "family": "dipole layers between amorphous silica and largely crystalline hafnia", "design": {"dopant": "Hg", "codopant": "Al", "share": 50}, "added_cations_1e14_per_cm2": {"Al": 3.63, "Hg": 3.63}, "method": "Learned potentials made this structure. NEP89 quenched the two films, and PET-MAD relaxed them, and then, with every mass set to 25 u, melted the middle of the stack at 5000 K, held it at 3200 K for 4.5 ps, cooled it to 1400 K in 9 ps and then to 100 K, and relaxed it. r²SCAN at 500 eV (PAW, Γ point, dipole correction) then relaxed it for up to 12 steps, towards 0.12 eV/Å. Atoms tagged 0 stayed where the potentials put them, and those tagged 2 moved as one body. The undoped stacks' and crystalline oxides' values were calculated beforehand in the DFT code, with the same PAW files. A threshold shift is the vacuum step of a blank, which is the same stack with a layer of HfO₂, less this stack's.", "check_against_measurements": "This method missed its check: for six elements, differences between mean shifts were 0.32 V off, where 0.25 was allowed and predicting no change gives 0.44. That supports a large change's direction, and not its size. The other quantities are unchecked. Measured with Al alone, in other stacks: +40 mV for each 10¹⁴/cm² (Suarez-Segovia et al., IEEE Electron Device Letters), and +0.12 V for 0.56 nm of its oxide (Zheng et al., IEEE Transactions on Electron Devices, 2022). No measured shift was compared for Hg.", "limits": "There is no silicon channel, gate metal or fixed charge, and the layer was put at the interface by hand. The potentials have no explicit long-range electrostatics. PET-MAD's energies favour large dipoles more than r²SCAN's do, so it probably exaggerates differences between layers. The slab's free faces can set its gap. The melt's height is fixed by an assumed volume for each oxide, which the added thickness mostly repeats.", "note": "This is one small glass. Its step scatters from glass to glass by 0.6 to 1.2 V, depending on the layer, so only the mean of many is a prediction. A state's shares are as the DFT code divides it among the atoms, and another division would give other shares.", "zero_of_the_shifts": "The blank only adds HfO₂ to HfO₂, which should shift nothing, yet its vacuum step lies 0.26 ± 0.05 V from that of the stack with no layer, for an unknown cause. So the zero of these shifts is unsure by about that much, and those from the blank were mostly more negative than the measured ones.", "threshold_shift_of_all_cells_V": {"mean": -0.323, "standard_error": 0.075, "cells": 103, "mean_from_the_stack_with_no_layer": -0.052}, "r2SCAN": {"vacuum_step_hafnia_less_silica_eV": 0.278, "slab_gap_eV": 2.143, "highest_filled_state_shares": {"Si": 0.0, "O": 0.94, "Hf": 0.06, "Hg": 0.0, "Al": 0.0}, "lowest_empty_state_shares": {"Si": 0.02, "O": 0.51, "Hf": 0.04, "Hg": 0.42, "Al": 0.01}, "threshold_shift_V": -0.674, "largest_force_left_eV_per_angstrom": 0.103, "dopants": {"Al": {"effective_coordination_number": 4.13, "oxygen_bond_angstrom": 1.793, "share_of_its_oxygens_on_Si": 0.4, "share_of_its_oxygens_on_Hf": 0.67}, "Hg": {"effective_coordination_number": 2.85, "oxygen_bond_angstrom": 2.167, "share_of_its_oxygens_on_Si": 0.5, "share_of_its_oxygens_on_Hf": 0.67}}, "Si_O_Si_bridges": 41, "oxygens_on_one_Si": 14, "O_O_bonds": 0}, "structure_from_the_learned_potentials": {"cell_angstrom": [10.5, 10.5, 30.0], "elements": "Si O O Si Si Si Si O O Si Si O Si O O O O O O Si O O Si O O O O Si O Si O Si O O O O O O Si O O O Si O Si O Si Si O Si O Si Si O O Si O O O O O O O Si O Si O O O O O O O O O O Hf O O O O O O Hf Hf O Hf Hf Hf Hf O Hf O O Hf Hf Hf O O O O O O Hf Hf O O O O O O O Hf O O Hf O O O O O Hf O Hf O O O O O O O Hf O Hf O Hf Hf O O O Hf O Hf Hf O O O O Hg Al O Hg O Al Al O O Hg O Hg O Al", "tags": "111001111100101010001101100110101000101010111000011100101001101101110101111211211211111112111211211121221121112122111221211122121221121121112211111111111111111111", "positions_angstrom": [[8.817, 0.007, 13.404], [4.3, 4.344, 10.851], [3.162, 8.106, 11.638], [3.596, 3.694, 6.721], [5.059, 10.08, 8.541], [7.222, 5.828, 11.089], [2.387, 3.354, 16.97], [10.13, 0.406, 12.513], [7.055, 4.73, 15.096], [1.655, 7.491, 11.821], [6.963, 6.134, 8.308], [6.933, 4.547, 8.599], [0.272, 10.197, 11.189], [4.485, 0.013, 5.331], [6.072, 5.639, 12.266], [4.47, 0.942, 7.845], [1.694, 0.423, 11.097], [0.477, 1.61, 7.988], [4.698, 9.013, 7.393], [1.615, 8.083, 7.18], [3.726, 4.935, 13.322], [10.168, 5.754, 9.458], [4.222, 6.594, 6.674], [0.059, 3.963, 11.52], [7.76, 4.268, 10.812], [10.227, 4.294, 7.33], [6.672, 10.283, 8.708], [4.318, 9.236, 11.479], [5.675, 3.153, 12.942], [5.058, 1.201, 6.328], [9.06, 5.533, 13.057], [3.952, 9.093, 5.929], [9.973, 10.477, 9.816], [4.401, 7.62, 5.393], [2.312, 8.982, 5.971], [0.42, 6.954, 7.108], [3.696, 2.845, 17.74], [8.428, 6.353, 7.606], [4.371, 3.158, 9.729], [5.656, 6.439, 7.416], [0.559, 8.584, 11.311], [4.059, 3.789, 8.269], [2.929, 1.29, 11.63], [3.445, 1.964, 10.256], [7.25, 3.309, 9.512], [4.502, 2.638, 5.877], [7.608, 0.792, 7.809], [0.862, 3.185, 7.805], [8.03, 2.126, 8.68], [7.2, 8.255, 12.489], [1.464, 7.35, 13.453], [0.717, 4.856, 10.332], [9.959, 5.845, 7.847], [2.048, 3.235, 6.705], [8.136, 9.518, 12.324], [10.395, 0.1, 8.242], [6.633, 6.635, 9.788], [1.39, 3.783, 9.232], [3.802, 5.15, 6.073], [4.425, 9.61, 9.918], [3.95, 0.137, 12.245], [8.996, 0.065, 7.38], [0.818, 4.491, 13.953], [4.956, 4.443, 12.322], [0.916, 9.347, 7.981], [9.943, 4.208, 13.039], [5.875, 2.561, 9.89], [5.673, 8.594, 12.064], [6.688, 1.162, 6.493], [1.606, 6.035, 11.076], [2.917, 7.122, 7.589], [7.991, 7.14, 11.625], [3.828, 8.481, 15.296], [1.38, 3.544, 20.112], [1.425, 8.286, 19.735], [6.809, 0.238, 24.669], [0.09, 3.983, 18.525], [8.306, 7.219, 17.949], [8.739, 6.014, 23.029], [6.301, 7.108, 16.382], [7.625, 0.972, 13.808], [10.003, 3.974, 22.288], [5.972, 8.425, 18.804], [9.893, 8.067, 18.823], [10.38, 0.554, 16.505], [9.362, 9.861, 14.821], [2.407, 10.014, 19.201], [5.257, 6.937, 20.08], [0.239, 2.292, 21.241], [5.337, 5.814, 23.539], [9.194, 7.477, 20.864], [5.638, 2.408, 21.862], [9.119, 4.605, 17.492], [3.65, 9.406, 23.497], [5.792, 10.076, 19.887], [10.392, 5.918, 21.719], [7.676, 7.592, 22.323], [6.631, 2.961, 20.116], [6.812, 0.861, 18.629], [8.589, 1.522, 16.866], [6.721, 4.816, 24.513], [3.945, 10.304, 20.695], [0.441, 7.515, 22.793], [5.569, 9.857, 23.479], [2.19, 6.497, 18.95], [6.306, 8.485, 21.085], [7.483, 2.681, 22.579], [6.226, 6.068, 21.708], [3.725, 5.142, 19.783], [4.168, 2.594, 20.455], [2.061, 2.477, 22.414], [3.593, 7.468, 21.103], [2.813, 0.549, 22.242], [6.135, 7.885, 23.649], [1.899, 4.805, 17.607], [7.357, 5.449, 17.158], [8.889, 6.557, 15.583], [6.454, 0.27, 21.862], [4.695, 4.101, 22.516], [9.652, 9.739, 19.884], [3.583, 6.546, 24.041], [2.926, 4.019, 21.414], [7.241, 7.697, 14.018], [8.086, 8.348, 16.136], [8.618, 9.272, 22.94], [9.962, 0.806, 22.384], [4.155, 10.14, 18.082], [8.974, 2.401, 24.618], [3.784, 7.327, 18.203], [1.91, 5.64, 22.007], [4.53, 1.292, 23.066], [7.06, 2.787, 14.306], [6.754, 3.422, 17.656], [8.251, 0.93, 23.5], [9.483, 9.346, 17.215], [10.224, 9.314, 21.723], [8.375, 4.057, 23.714], [9.417, 2.609, 19.559], [1.524, 0.766, 20.522], [6.044, 5.555, 18.755], [2.533, 7.673, 22.797], [1.528, 9.604, 22.545], [5.1, 3.704, 18.933], [4.946, 8.514, 17.005], [0.937, 7.251, 17.444], [2.642, 2.4, 12.747], [0.199, 5.825, 19.613], [0.927, 2.583, 17.149], [0.603, 6.091, 15.671], [6.91, 0.88, 16.823], [2.83, 3.431, 15.429], [3.8, 1.041, 15.515], [9.022, 3.069, 13.684], [2.403, 3.74, 13.795], [7.914, 6.035, 14.235], [5.827, 1.754, 15.684], [6.588, 9.719, 16.363], [1.592, 9.218, 14.34], [1.674, 0.564, 15.186], [3.937, 6.745, 14.334], [1.208, 10.498, 17.793], [7.768, 2.421, 18.811]]}, "structure_after_r2SCAN": {"cell_angstrom": [10.5, 10.5, 30.0], "elements": "Si O O Si Si Si Si O O Si Si O Si O O O O O O Si O O Si O O O O Si O Si O Si O O O O O O Si O O O Si O Si O Si Si O Si O Si Si O O Si O O O O O O O Si O Si O O O O O O O O O O Hf O O O O O O Hf Hf O Hf Hf Hf Hf O Hf O O Hf Hf Hf O O O O O O Hf Hf O O O O O O O Hf O O Hf O O O O O Hf O Hf O O O O O O O Hf O Hf O Hf Hf O O O Hf O Hf Hf O O O O Hg Al O Hg O Al Al O O Hg O Hg O Al", "tags": "111001111100101010001101100110101000101010111000011100101001101101110101111211211211111112111211211121221121112122111221211122121221121121112211111111111111111111", "positions_angstrom": [[8.99, -0.154, 13.555], [4.328, 4.286, 10.867], [3.247, 8.055, 11.619], [3.596, 3.694, 6.721], [5.059, 10.08, 8.541], [7.241, 5.808, 11.092], [2.696, 3.198, 17.049], [10.232, 0.257, 12.568], [7.262, 4.579, 15.152], [1.741, 7.448, 11.801], [6.963, 6.134, 8.308], [6.933, 4.547, 8.599], [0.334, 10.128, 11.188], [4.485, 0.013, 5.331], [6.095, 5.564, 12.255], [4.47, 0.942, 7.845], [1.749, 0.358, 11.062], [0.477, 1.61, 7.988], [4.698, 9.013, 7.393], [1.615, 8.083, 7.18], [3.786, 4.779, 13.342], [10.182, 5.749, 9.457], [4.222, 6.594, 6.674], [0.146, 3.962, 11.526], [7.809, 4.26, 10.792], [10.227, 4.294, 7.33], [6.672, 10.283, 8.708], [4.399, 9.181, 11.487], [5.775, 3.055, 12.933], [5.058, 1.201, 6.328], [9.208, 5.521, 13.086], [3.952, 9.093, 5.929], [10.005, 10.454, 9.829], [4.401, 7.62, 5.393], [2.312, 8.982, 5.971], [0.42, 6.954, 7.108], [4.044, 2.692, 17.765], [8.428, 6.353, 7.606], [4.381, 3.128, 9.723], [5.656, 6.439, 7.416], [0.633, 8.52, 11.271], [4.059, 3.789, 8.269], [2.976, 1.221, 11.621], [3.472, 1.919, 10.244], [7.264, 3.312, 9.513], [4.502, 2.638, 5.877], [7.608, 0.792, 7.809], [0.862, 3.185, 7.805], [8.03, 2.126, 8.68], [7.252, 8.168, 12.58], [1.571, 7.266, 13.42], [0.75, 4.861, 10.327], [9.959, 5.845, 7.847], [2.048, 3.235, 6.705], [8.168, 9.453, 12.49], [10.395, 0.1, 8.242], [6.656, 6.63, 9.794], [1.39, 3.783, 9.232], [3.802, 5.15, 6.073], [4.481, 9.559, 9.92], [4.015, 0.086, 12.227], [8.996, 0.065, 7.38], [0.907, 4.347, 14.022], [5.019, 4.336, 12.328], [0.916, 9.347, 7.981], [10.048, 4.168, 13.052], [5.891, 2.548, 9.864], [5.742, 8.546, 12.108], [6.688, 1.162, 6.493], [1.688, 6.019, 11.015], [2.917, 7.122, 7.589], [8.027, 7.093, 11.65], [4.043, 8.257, 15.312], [1.756, 3.274, 20.186], [1.712, 8.067, 19.872], [7.215, -0.037, 24.747], [0.411, 3.767, 18.629], [8.597, 7.014, 18.066], [9.145, 5.739, 23.107], [6.587, 6.906, 16.504], [7.911, 0.875, 14.105], [10.409, 3.699, 22.365], [6.117, 8.31, 18.867], [10.2, 7.867, 18.912], [10.664, 0.348, 16.666], [9.582, 9.622, 14.906], [2.749, 9.743, 19.238], [5.625, 6.721, 20.144], [0.618, 2.014, 21.302], [5.743, 5.539, 23.616], [9.602, 7.212, 20.958], [6.036, 2.178, 21.938], [9.515, 4.449, 17.499], [4.056, 9.13, 23.575], [6.273, 9.874, 20.045], [10.786, 5.645, 21.821], [8.082, 7.317, 22.4], [7.02, 2.681, 20.168], [7.028, 0.642, 18.632], [8.87, 1.323, 17.059], [7.127, 4.54, 24.59], [4.365, 10.058, 20.662], [0.847, 7.24, 22.871], [5.975, 9.582, 23.556], [2.537, 6.257, 19.122], [6.815, 8.196, 21.082], [7.889, 2.406, 22.657], [6.578, 5.826, 21.771], [4.096, 4.901, 19.866], [4.561, 2.346, 20.522], [2.467, 2.202, 22.491], [3.938, 7.238, 21.13], [3.219, 0.274, 22.319], [6.541, 7.61, 23.727], [2.228, 4.624, 17.727], [7.697, 5.246, 17.232], [9.093, 6.416, 15.624], [6.861, -0.005, 21.939], [5.101, 3.826, 22.593], [9.892, 9.518, 20.008], [3.989, 6.27, 24.118], [3.305, 3.742, 21.484], [7.302, 7.528, 14.07], [8.327, 8.178, 16.265], [9.024, 8.996, 23.018], [10.368, 0.531, 22.462], [4.187, 9.953, 17.775], [9.38, 2.126, 24.696], [4.028, 7.136, 18.255], [2.316, 5.365, 22.084], [4.936, 1.016, 23.143], [7.164, 2.693, 14.316], [7.126, 3.231, 17.721], [8.657, 0.655, 23.577], [9.743, 9.136, 17.322], [10.63, 9.042, 21.788], [8.782, 3.782, 23.792], [9.767, 2.368, 19.626], [1.917, 0.479, 20.61], [6.375, 5.339, 18.825], [2.939, 7.398, 22.874], [1.934, 9.329, 22.623], [5.476, 3.463, 18.999], [5.173, 8.29, 17.016], [1.233, 7.053, 17.583], [2.668, 2.299, 12.753], [0.563, 5.554, 19.722], [1.268, 2.384, 17.265], [0.795, 5.902, 15.837], [7.166, 0.714, 16.817], [3.021, 3.29, 15.479], [4.003, 0.808, 15.806], [9.066, 3.023, 13.574], [2.49, 3.583, 13.87], [8.066, 5.931, 14.298], [6.054, 1.647, 15.759], [6.814, 9.542, 16.402], [1.755, 9.071, 14.375], [1.834, 0.344, 15.331], [4.024, 6.547, 14.354], [1.387, 10.307, 18.023], [8.136, 2.132, 18.81]]}, "run_times": ["melt and quench of 2 cells with the learned potential PET-MAD, 64 runs (162 atoms): 2,296 to 6,358 s each on 4 vCPUs (AMD EPYC, Intel Xeon).", "r²SCAN relaxation, 126 runs (162 atoms): 115 to 1,462 s each on 16 vCPUs (AMD EPYC, Intel Xeon).", "HSE06 single point, 4 runs (162 atoms): 617 to 666 s each on 16 vCPUs (AMD EPYC)."]}